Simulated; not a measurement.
{"formula": "YAgSn", "space_group": "P6_3mc", "property": "surface energy and work function", "of": {"face": "(0 0 0 1)", "terminations": ["Ag, with Sn at 0.71 Å beneath it as cut", "Y, with Sn at 1.63 Å beneath it as cut"]}, "method": {"name": "r²SCAN on a slab", "program": "dft", "known_error": "In our r²SCAN tests, work functions were 0.2 eV too low on average and up to 0.7 (37 faces of 16 crystals), and five elements' mean surface energies within 21% of measurement; compounds' are untested."}, "notes": ["The surface stress is rough: in our test on one face of a metal, it went from 0.8 to 1.9 N/m with the mesh and the thickness.", "The cut breaks 15.6 Y–Ag (3.05 Å), 15.6 Y–Sn (3.43 Å), 5.2 Ag–Sn (3.01 Å) and 5.2 Y–Y (3.72 Å) bonds per nm², for the two new faces together.", "The slab's two sides differ, so its energy and stress are their means, and any pair of numbers is in the order of the terminations.", "The slab is bare and stoichiometric. A learned potential (PET-OMat) chose its cut and starting positions, from which r²SCAN relaxed it, with its middle held. A reconstruction may have been missed, and no other thickness was tried.", "The values leave out spin–orbit coupling."], "caution": "The crystal's structure or ground state is in some doubt; see the notes after the results.", "structure": {"cell": {"a": 4.705, "c": 7.447}, "sites": [["Y", "2a", 0, 0, 0], ["Ag", "2b", "1/3", "2/3", 0.1854], ["Sn", "2b", "1/3", "2/3", 0.7806]], "relaxed_in": "r²SCAN", "starting_structure": "a calculated one from the Materials Project", "slab": {"atoms": 12, "thickness_A": 14.9, "surface_cell": {"a": 4.71, "b": 4.71, "gamma": 120.0}}}, "values": {"mean_surface_energy_J_per_m2": 1.36, "work_function_eV": [4.88, 3.1], "mean_tensile_surface_stress_averaged_over_directions_N_per_m": 0.3, "outer_atoms_move_out_from_slab_middle_A": [{"Ag": -0.48}, {"Y": -0.18}]}, "ground_state": {"method": "r²SCAN", "program": "dft", "energy_above_hull_meV_per_atom": 0, "magnetic_order": "none"}, "notes_on_the_results": {"notes": ["Another cut of this face gives 1.34 J/m², as the mean of its two sides.", "The remaining notes are on the crystal's structure and ground state.", "Learned potentials relaxed some other structures of this formula and put them higher, and DFT didn't calculate them, so one may still be lower."]}, "run_times": {"this_property": ["The learned potential PET-OMat, first guess at the structure, which DFT may not use (6 atoms): 9 s on 4 vCPUs (AMD EPYC).", "The learned potential PET-OMat, screening and relaxations of candidate slabs, 3 runs (at most 112 atoms): from 28 s (1 face) to 2.4 min (12 faces) on 16 vCPUs (AMD EPYC), summing to 3.4 min.", "r²SCAN relaxation in a fixed cell, 6 runs (cell with vacuum): from 18 s (12 atoms, 64 k-points, 5 steps) to 5.3 min (60 atoms, 16 k-points, 6 steps) on 16 vCPUs (Intel Xeon), summing to 11 min.", "r²SCAN single point, 7 runs: from 32 s (12 atoms, 756 k-points) to 3.4 min (60 atoms, 30 k-points, cell with vacuum) on 16 vCPUs, summing to 9.1 min.", "r²SCAN single point, 4 runs: from 25 s (6 atoms, 1,296 k-points) to 1.8 min (6 atoms, 1,536 k-points) on 4 vCPUs (Intel Xeon), summing to 4.8 min.", "Together these used 6.6 vCPU-hours.", "These runs were for 6 cuts of its faces together."]}}